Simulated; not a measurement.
{"formula": "CdGa2Te4", "space_group": "I-4", "property": "lattice thermal conductivity", "of": {"temperature_K": 600}, "method": {"name": "the phonons' Boltzmann equation with three-phonon, four-phonon and isotope scattering, and wave-like tunnelling between branches, on forces from r²SCAN+rVV10", "program": "The DFT code, phono3py 4.13 and FourPhonon 1.3, with our own scripts for the force constants", "known_error": "In our test of r²SCAN near 300 K on 44 crystals that are bonded in three dimensions, it lay typically 13% above single crystals' measured values and 50% above polycrystals', and one in ten was off by a factor of 2."}, "notes": ["The conductivity is a mean over directions, for the perfect lattice as it is at 0 K, whether or not that survives to this temperature.", "The force constants were fitted to the forces in 206 randomly displaced supercells, with Born charges found by perturbation theory with r²SCAN.", "The strongest bonds set the cubic forces' share, which says little of a loosely held atom.", "The carriers' medians are weighted by the heat that each mode carries, and that of the free path needn't be the product of the other two. These medians follow whichever modes still carry the heat, so more scattering can raise them.", "Branches are counted from the lowest at each wavevector.", "The phonons' mesh has 1,694 wavevectors, and a listed mode's share of the heat is that of all its equivalent wavevectors together. The modes nearest Γ also stand for the longer waves that the mesh misses, so their shares, and those of the lowest frequencies, depend on the mesh. The four-phonon rates are sampled at random, so the lifetime and share of a mode that is scattered mostly that way can be far off.", "Tunnelling between branches is in the conductivity, and is left out of the shares of the heat and of the medians.", "An element's sites are numbered in the order in which the structure lists them.", "Wavevectors q are in the reciprocal axes of the conventional cell.", "The values leave out spin–orbit coupling.", "The remaining notes are on the crystal's structure and ground state.", "The gap in r²SCAN+rVV10 is typically 20 to 30% too narrow, by our tests.", "With spin–orbit coupling a gap in r²SCAN+rVV10 is usually too narrow, so it needn't be nearer the real one than the gap without."], "values": {"conductivity_W_per_m_K": 1.6, "conductivity_by_axis_W_per_m_K": {"a": 1.6, "b": 1.6, "c": 1.8}, "isotopically_pure_conductivity_W_per_m_K": 1.6, "conductivity_in_100_nm_grains_W_per_m_K": 1.1, "conductivity_by_axis_within_one_100_nm_grain_W_per_m_K": {"a": 1.1, "b": 1.1, "c": 1.2}, "frequency_below_which_heat_is_carried_in_100_nm_grains_cm-1": {"50%": 32, "90%": 65}, "percent_of_heat_by_the_lowest_three_branches_in_100_nm_grains": 79, "lattice_thermal_diffusivity_mm2_per_s": 1.3, "isochoric_heat_capacity_MJ_per_m3_K": 1.28, "heat_carriers": {"median_free_path_nm": 38, "median_speed_km_per_s": 1.6, "median_lifetime_ps": 22, "percent_of_heat_capacity_that_carries_half_the_heat": 1.0}, "frequency_below_which_heat_is_carried_cm-1": {"50%": 27, "90%": 57}, "percent_of_heat_by_frequency_cm-1": {"0 to 10": 7, "10 to 20": 22, "20 to 30": 28, "30 to 40": 22, "40 to 50": 8, "50 to 60": 4, "60 to 70": 3, "70 to 80": 1, "over 80": 4}, "percent_of_heat_by_branch": {"1": 34, "2": 29, "3": 23, "4": 2, "5": 2, "6": 3, "7 to 21": 7}, "modes_that_carry_the_most_heat": [{"branch": 3, "at": "q = (1/11, 0, 0)", "equivalent_wavevectors": 4, "frequency_cm-1": 14, "speed_km_per_s": 2.9, "lifetime_ps": 75, "percent_of_heat": 3.4}, {"branch": 3, "at": "q = (1/11, 0, 1/7)", "equivalent_wavevectors": 8, "frequency_cm-1": 21, "speed_km_per_s": 3.2, "lifetime_ps": 30, "percent_of_heat": 2.8}, {"branch": 1, "at": "q = (1/11, 0, 1/7)", "equivalent_wavevectors": 8, "frequency_cm-1": 8, "speed_km_per_s": 1.4, "lifetime_ps": 140, "percent_of_heat": 2.5}, {"branch": 1, "at": "q = (1/11, 0, 0)", "equivalent_wavevectors": 4, "frequency_cm-1": 9, "speed_km_per_s": 1.9, "lifetime_ps": 120, "percent_of_heat": 2.3}, {"branch": 2, "at": "q = (1/11, 0, 0)", "equivalent_wavevectors": 4, "frequency_cm-1": 10, "speed_km_per_s": 2.1, "lifetime_ps": 92, "percent_of_heat": 2.2}, {"branch": 3, "at": "q = (0, 0, 1/7)", "equivalent_wavevectors": 2, "frequency_cm-1": 12, "speed_km_per_s": 2.9, "lifetime_ps": 120, "percent_of_heat": 2.1}, {"branch": 2, "at": "q = (1/11, 0, 1/7)", "equivalent_wavevectors": 8, "frequency_cm-1": 14, "speed_km_per_s": 2.1, "lifetime_ps": 53, "percent_of_heat": 2.0}, {"branch": 1, "at": "q = (1/11, 1/11, 1/7)", "equivalent_wavevectors": 8, "frequency_cm-1": 13, "speed_km_per_s": 1.9, "lifetime_ps": 68, "percent_of_heat": 1.9}], "heat_capacity_weighted_anharmonic_linewidth_percent_of_frequency": 2.5, "that_linewidth_without_four_phonon_scattering_percent": 1.5, "cubic_forces_at_classical_thermal_displacements_percent_of_harmonic": 27, "four_phonon_percent_of_heat_carrying_phonons_scattering": 18, "tunnelling_percent_of_conductivity": 4}, "structure": {"cell": {"a": 6.166, "c": 11.767}, "sites": [["Cd", "2a", 0, 0, 0], ["Ga", "2b", 0, 0, 0.5], ["Ga", "2c", 0, 0.5, 0.25], ["Te", "8g", 0.2238, 0.2481, 0.6386]], "relaxed_in": "r²SCAN+rVV10", "starting_structure": "a measured one from the Crystallography Open Database"}, "ground_state": {"method": "r²SCAN+rVV10", "program": "dft", "energy_above_hull_meV_per_atom": 0, "magnetic_order": "none"}, "notes_on_the_results": {"notes": ["The conductivity would be 23% higher without four-phonon scattering, and 1% lower in the relaxation-time approximation.", "Our own correction for the longest sound waves, which phono3py's mesh samples poorly, gives 10% of the conductivity.", "The grains' walls are taken to scatter every phonon. The conductivity in grains includes 0.07 W/(m K) of tunnelling, which was calculated again with the walls' scattering added to the modes' widths. The values by axis within one grain include tunnelling.", "Tunnelling isn't calculated again for the mean values without four-phonon scattering and with one isotope of each element, but is held at 0.07 W/(m K).", "By the fitted force constants, the lowest optical mode at Γ is 51 cm⁻¹, moving the atoms mostly perpendicular to c, with 61% of its kinetic energy on Te and 30% on Cd; and the lowest mode of the waves that double the cell, at q = (1/2, 1/2, 0), is 32 cm⁻¹, with 60% of its kinetic energy on Te, 21% on Cd and 18% on Ga (12% on Ga2). Under 40 cm⁻¹ the fit can be off by tens of cm⁻¹, and can hide a weak instability. A mode can be low because its atoms are heavy, so these shares needn't show which atom is held most loosely.", "A separate calculation of its harmonic spectrum, by frozen waves, found no imaginary mode at its own wavevectors."]}, "run_times": {"this_property": ["Drawing of randomly displaced supercells: 2 s on 4 vCPUs (AMD EPYC).", "r²SCAN+rVV10 single point, 210 runs: from 11 s (21 atoms, 9 k-points) to 2.8 min (28 atoms, 12 k-points) on 4 vCPUs, summing to 1.9 h.", "r²SCAN DFPT permittivity and Born charges with their ground state (7 atoms, 75 k-points, 7×7×7 k-mesh for the density and further k-points of its own for the field's response): 98 s on 4 vCPUs (AMD EPYC 9R45).", "phono3py and FourPhonon, phonon Boltzmann transport with three-phonon scattering and randomly sampled four-phonon processes, after a fit of force constants to given forces (7 atoms, 1,694 three-phonon q-points): 4.4 min on 16 vCPUs (Intel Xeon).", "Together these used 8.8 vCPU-hours."]}}